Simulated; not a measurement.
{"formula": "Be2Sn2AsP3", "space_group": "C2", "property": "piezoelectric response", "method": {"name": "r²SCAN, from the Berry phases and stresses of strained cells, the Born charges and the vibrations at Γ, at 0 K", "program": "dft", "known_error": "In our tests of r²SCAN on three crystals like wurtzite, d₃₃ was 2 to 20% from the measured one, and a soft crystal's coefficients, or those whose electrons' and atoms' parts largely cancel, can be much further off."}, "notes": ["The coefficients are the independent ones of one domain, in Voigt's notation, with x along a and y in the plane of a and b. e is for a held strain, and d for a free crystal.", "The values leave out spin–orbit coupling."], "caution": "Some of these results are doubtful; see the notes after them.", "values": {"largest_longitudinal_e_C_per_m2": 0.09, "largest_longitudinal_d_pC_per_N": 0.6, "largest_shear_d_pC_per_N": 1.0, "size_of_hydrostatic_d_pC_per_N": 0.4, "largest_longitudinal_g_mV_m_per_N": 5.5, "largest_thickness_coupling_k2_percent": 0.0, "largest_shear_thickness_coupling_k2_percent": 0.1, "largest_clamped_film_e31f_C_per_m2": 0.08, "largest_harvesting_figure_GPa": 0.1, "e_C_per_m2": {"e14": -0.02, "e16": 0.04, "e21": 0.01, "e22": -0.03, "e23": -0.08, "e25": -0.03, "e34": -0.04, "e36": -0.05}, "d_pC_per_N": {"d14": -0.3, "d16": 0.6, "d21": 0.2, "d22": -0.1, "d23": -0.6, "d25": -0.5, "d34": -0.7, "d36": -0.7}, "elastic_constants_GPa": {"C11": 144, "C12": 50.4, "C13": 33.4, "C22": 128, "C23": 51.6, "C33": 144, "C44": 66.0, "C55": 48.2, "C66": 65.4, "C15": -12.3, "C25": -0.9, "C35": 12.3, "C46": -1.2}}, "structure": {"cell": {"a": 12.241, "b": 5.459, "c": 5.459, "beta": 116.31}, "sites": [["Be", "4c", 0.1285, 0, 0.3872], ["Sn", "4c", 0.1259, 0.5118, 0.872], ["As", "2a", 0, 0.2001, 0], ["P", "2b", 0, 0.8081, 0.5], ["P", "4c", 0.2499, 0.2562, 0.7005]], "relaxed_in": "r²SCAN", "starting_structure": "a calculated one from the Open Quantum Materials Database"}, "ground_state": {"method": "r²SCAN", "program": "dft", "energy_above_hull_meV_per_atom": 6, "magnetic_order": "none"}, "notes_on_the_results": {"notes": ["The longitudinal e is largest in size along (x, y, z) = (0.25, 0.62, 0.74), at −0.09 C/m². Of that, −0.66 comes from the electrons with the atoms held, and +0.57 from the atoms' shifts.", "A plate's most nearly longitudinal thickness vibration has a coupling k² of under 0.1%, however the plate is cut. A shear thickness vibration's k² is up to 0.1%, with the normal along (x, y, z) = (−0.32, 0.71, 0.63). Its motion is along (x, y, z) = (0.89, 0.01, 0.46), with an e of 0.06 C/m² in size and a stiffness at zero field of 64.5 GPa. The static permittivity along that normal is 12.2.", "In a film that its substrate holds in the plane, the transverse coefficient e₃₁,f, which is the charge on its faces for a stretch in the plane, is up to 0.08 C/m² in size, with the film's normal along b. With that normal, e₃₁,f is −0.08 C/m² for a stretch along (x, y, z) = (0.30, 0.00, 0.95), against +0.03 for one across that. Of the −0.08, −0.54 comes from the electrons with the atoms held, and +0.46 from the atoms' shifts. The harvesting figure e₃₁,f²/ε is up to 0.1 GPa, with the normal along b, where the film's relative permittivity is 12.2.", "In size, the largest longitudinal d is 0.6 pC/N, along (x, y, z) = (0.25, 0.59, 0.77). The largest voltage coefficient g of a plate with electrodes on its faces, which is d over the free crystal's permittivity, both along its normal, is 5.5 mV m/N, along (x, y, z) = (0.25, 0.59, 0.77). The largest shear coefficient of any cut is 1.0 pC/N in size, with the field along c, which is (x, y, z) = (−0.44, 0.00, 0.90), and the shear in the plane normal to the field. The hydrostatic coefficient, which is the polarisation that an equal pressure on all sides gives, is 0.4 pC/N in size. For a field along the polar axis, in whichever sense gives the larger result, the least of the three principal strain coefficients is −0.3 pC/N. That is no further from zero than its error of 0.8 pC/N, so its sign isn't settled.", "No total e here reaches 0.1 C/m², and two programs' values can differ by 0.02 C/m², so e and the figures that follow from it are rough.", "The remaining notes are on the crystal's structure and ground state.", "At its size, the gap in r²SCAN is typically 20 to 40% too narrow, by our tests, and can be under half the real one."]}, "run_times": {"this_property": ["r²SCAN DFPT Γ-point phonons, permittivity and Born charges with their ground state (8 atoms, 128 k-points, 432-point k-mesh for the density and further k-points of its own for the field's response): 77 s on 16 vCPUs (AMD EPYC).", "r²SCAN single point with Berry-phase polarisation, 9 runs (8 atoms, 6×6×6 k-mesh): 21 to 38 s each on 4 vCPUs (AMD EPYC), summing to 4.4 min.", "Together these used 38 vCPU-minutes."]}}